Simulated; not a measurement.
{"formula": "La2RuGe", "space_group": "P2_1/m", "property": "Mössbauer parameters", "of": {"nucleus": "99Ru"}, "method": {"name": "r²SCAN", "program": "dft", "known_error": "In our tests its isomer shifts missed 11 measured ones by 0.06 mm/s on average, of a range of 1.9."}, "notes": ["The parameters are for atoms at rest. Velocities are for the γ ray of 89.4 keV. The coupling is eQVzz, for the excited level's tabulated quadrupole moment Q of +231 mb (Stone, IAEA, INDC(NDS)-0833, 2021).", "The isomer shift is against Ru metal, from the density at the nucleus by a straight line that is fitted to the measured shifts of 11 sites. Four of those are complex ions, which we calculated in salts of our own choice. We haven't compared this nucleus's calculated couplings with measured ones."], "values": {"sites": {"Ru": {"isomer_shift_mm_per_s": -0.12, "quadrupole_coupling_mm_per_s": -0.8, "Vzz_1e21_V_per_m2": -10.3, "asymmetry": 0.68, "Vzz_axis": "at 49° to its shortest bond (to Ge)"}}}, "structure": {"cell": {"a": 6.245, "b": 3.885, "c": 8.983, "beta": 110.06}, "sites": [["La", "2e", 0.1937, 0.25, 0.411], ["La", "2e", 0.72, 0.25, 0.9488], ["Ru", "2e", 0.1134, 0.25, 0.7844], ["Ge", "2e", 0.6604, 0.25, 0.2851]], "relaxed_in": "r²SCAN", "starting_structure": "a calculated one from the Alexandria database"}, "ground_state": {"method": "r²SCAN", "program": "dft", "energy_above_hull_meV_per_atom": 97, "magnetic_order": "none"}, "notes_on_the_results": {"notes": ["By Löwdin's projections, Ru's d orbitals hold 7.51 electrons, and dxy + dx²−y² − (dxz + dyz)/2 − dz² is +0.05, with z along the axis of Vzz. These counts move charge from anions to cations, so they compare only between sites with like neighbours, and to about 0.03 electron. A positive imbalance makes Vzz more positive, but uneven p orbitals, which aren't counted, often outweigh it."]}, "run_times": {"this_property": ["r²SCAN single point with electric field gradients, 2 runs (8 atoms): 18 s (864 k-points) and 20 s (1,936 k-points) on 16 vCPUs (AMD EPYC).", "r²SCAN single point (8 atoms, 432 k-points): 14 s on 16 vCPUs (AMD EPYC).", "Together these used 14 vCPU-minutes."]}}